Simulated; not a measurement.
{"formula": "NaCaNpBr6", "space_group": "P-31c", "property": "Bader charges", "method": {"name": "r²SCAN+U (U = 1 eV on Np), with Bader's analysis of the density", "program": "our DFT code", "known_error": "In our tests on over 100 crystals, our DFT code's and VASP's mean charges of an element differed by 0.01 e in the median, and by about 0.3 e at most, in perchlorates, where our DFT code's match a calculation with all the electrons."}, "notes": ["A Bader charge is not an oxidation state: in a salt it's usually smaller, and in an alloy it also counts how the atoms share the space.", "Our own script averages the atoms' charges, and gives any maximum of the density on a bond between two like atoms of a non-metal or metalloid to those atoms.", "The values leave out spin–orbit coupling.", "The remaining notes are on the crystal's structure and ground state.", "The ground state's moments on neptunium are the spins alone, without the orbital moments that spin–orbit coupling brings. The real moments on neptunium, and their order, may be quite different, or they may vanish.", "With spin–orbit coupling a gap in r²SCAN+U is usually too narrow, so it needn't be nearer the real one than the gap without.", "r²SCAN+U can choose the wrong magnetic order, or give one to a crystal that really has none."], "caution": "The crystal's structure or ground state is in some doubt; see the notes after the results.", "values": {"mean_charges_e": {"Na": 0.89, "Ca": 1.57, "Np": 2.01, "Br": -0.75}, "mean_basin_volumes_Å3": {"Na": 10.6, "Ca": 13.8, "Np": 22.3, "Br": 42.9}}, "structure": {"cell": {"a": 7.406, "c": 12.966}, "sites": [["Na", "2b", 0, 0, 0], ["Ca", "2c", "1/3", "2/3", 0.25], ["Np", "2d", "2/3", "1/3", 0.25], ["Br", "12i", -0.0023, 0.3438, 0.627]], "relaxed_in": "r²SCAN+U (U = 1 eV on Np)", "starting_structure": "a calculated one from the Alexandria database"}, "ground_state": {"method": "r²SCAN+U", "program": "our DFT code", "energy_above_hull_meV_per_atom": 27, "magnetic_order": "ferromagnetic", "kind_of_order_is_decided_in_this_method": false}, "notes_on_the_results": {"notes": ["The remaining notes are on the crystal's structure and ground state.", "The magnetic order is undecided, since the lowest states are too close to rank with confidence. The spins lie 7.4 Å or more apart and hardly couple, so they would be paramagnetic at all but the lowest temperatures."]}, "run_times": {"this_property": ["Our DFT code, r²SCAN+U single point with Bader charges (18 atoms, 75 k-points, spin-polarised): 33 s on 16 vCPUs (Intel Xeon)."]}}